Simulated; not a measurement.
{"title": "Bi dissolved in β-W", "series": ["Bi in elemental metals, on the host's site", "Guests in β-W, on the host's site"], "method": "Plane-wave PAW DFT in our DFT code, in a neutral periodic cell of the ideal crystal, of fixed size, at 0 K, with no zero-point energy or spin–orbit coupling. The learned potential PET-OMat-S 1.0 proposed starting structures, and gives none of the values. r²SCAN relaxed them with quicker settings: a 2×2×2 k-mesh, a smearing of 0.2 eV, coarser grids, larger cores for a host's late metals, and plane waves that fade out around 390 eV. r²SCAN's energies are single points at those structures, on a 5×5×5 mesh (interpolated from a coarser one) with that cutoff at 390 eV and a search for lower electronic and magnetic states, and are extrapolated from a smearing of 0.1 eV to none. PBEsol, RPBE and optB86b-vdW gave single points on the coarse mesh, with spin only where r²SCAN has moments and with those structures stretched to each one's own lattice, and take r²SCAN's correction for the mesh.", "definitions": "A solution energy is that of putting one guest atom in the crystal, and is positive where that costs energy. The guest comes from rhombohedral Bi. A removed host atom joins the host. A relaxation volume is by how much the defect would swell a free crystal, from the cell's pressure. The strain energy is roughly what that swelling would take off the solution energy, and hasn't been taken off. A route's highest saddle includes the making of any vacancy, and so is its activation energy in equilibrium, along its easiest direction. Routes and sites that aren't listed aren't compared, and may be lower.", "known_errors": "These solution energies haven't been checked against measurements. In metals, solutes' activation energies by vacancies were on average 6% off the measured ones, and their differences 74%. That misses our mark for the differences. In tests, a final mesh 1.6 times as dense moved 9 solution energies by 0.03 eV on average (0.9% of their size, and 0.06 eV at most). Cells of twice the size moved 15 solution energies by 0.05 eV on average (1.4% of their size, and 0.19 eV at most). VASP in our DFT code's place moved 9 solution energies by 0.01 eV on average (0.3% of their size, and 0.03 eV at most).", "host": {"name": "β-W", "structure": "A15 (the β phase)", "space_group": "Pm-3n (223)", "r²SCAN lattice constants, Å": [5.054, 5.054, 5.054], "r²SCAN bulk modulus, GPa": 314, "supercell": "128 sites, at least 14.29 Å from their images"}, "sites": {"on the W site": {"solution energy, eV": {"r²SCAN": 3.79, "PBEsol": 3.45, "RPBE": 3.75, "optB86b-vdW": 3.6}, "agreement": "r²SCAN, PBEsol, RPBE and optB86b-vdW put it from 3.45 to 3.79 eV, a spread of 9% of r²SCAN's value.", "in r²SCAN": {"guest's nearest atoms' distances, Å": {"W": [2.9, 2.9, 2.9, 2.9, 2.9, 2.9, 2.9, 2.9, 2.9, 2.9, 2.9, 2.9]}, "guest's Bader charge, e": -0.48, "guest's Bader volume, Å³": 19.8, "guest's moment, μB": 0.0, "relaxation volume, Å³": 5.8, "those distances in the perfect crystal, Å": {"W": [2.83, 2.83, 2.83, 2.83, 2.83, 2.83, 2.83, 2.83, 2.83, 2.83, 2.83, 2.83]}, "guest's distance from the site, Å": 0.0, "largest move of a host atom, Å": 0.08, "strain energy of the fixed cell, eV": 0.02, "atoms around the guest (x y z from it, Å)": "W -2.60 -1.29 0.00; W -2.60 1.29 0.00; W 2.60 1.29 0.00; W 2.60 -1.29 0.00; W 0.00 -2.60 -1.29; W 0.00 -2.60 1.29; W -1.29 0.00 -2.60; W 1.29 0.00 -2.60; W -1.29 0.00 2.60; W 1.29 0.00 2.60; W 0.00 2.60 -1.29; W 0.00 2.60 1.29", "each Wyckoff site's energy over the lowest, with the quicker settings, eV": [["2a", 0.0], ["6c", 0.05]]}}}, "compared": {"each route's highest saddle over the guest on its lowest site, eV": {"by vacancies": {"r²SCAN": 6.01, "PBEsol": 5.82, "RPBE": 5.46, "optB86b-vdW": 5.57}}}, "run_times": ["r²SCAN relaxation of the perfect supercell, in our DFT code (128 atoms): 149 s on 16 vCPUs (AMD EPYC).", "r²SCAN single points at the full cutoff, on the fine mesh with a search for lower electronic states, and on the coarse mesh, in our DFT code (128 atoms): 1,585 s on 16 vCPUs (AMD EPYC).", "single points in PBEsol, RPBE, optB86b-vdW, in our DFT code (128 atoms): 244 s on 8 vCPUs (AMD EPYC).", "relaxations of a reference crystal or molecule in each functional, in our DFT code, 6 runs (1 to 8 atoms): 4 to 50 s each on 8 vCPUs (AMD EPYC, Intel Xeon, Intel Xeon 6975P-C).", "a search for single sites' forms with the learned potential PET-OMat-S 1.0, which only proposes structures (128 atoms): 58 s on 4 vCPUs (Intel Xeon).", "r²SCAN relaxations of one site, in our DFT code (128 atoms): 493 s on 8 vCPUs (AMD EPYC 9755).", "r²SCAN single points at the full cutoff, on the fine mesh with a search for lower electronic states, and on the coarse mesh, in our DFT code (128 atoms): 39 s on one H100.", "single points in PBEsol, RPBE, optB86b-vdW, in our DFT code (128 atoms): 19 s on one H100."]}